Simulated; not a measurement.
{"formula": "K4Nb6O17", "space_group": "Pnma", "property": "the optical frequencies, with the atoms that move in each", "method": {"name": "lattice dynamics at Γ, starting from the crystal as relaxed in BLYP", "program": "our DFT code", "run_in": "BLYP", "as_run": ["Our DFT code calculated the vibrations at Γ by perturbation theory in BLYP, for the relaxed crystal."], "in_general": "The harmonic frequencies at the zone centre of the primitive cell are calculated in the ground state's own method and magnetic order, for a metal or an insulator. They leave out the longitudinal shift, anharmonicity and the rest of the zone, so they can't show that a crystal is stable. Against 15 or more crystals' measurements, r²SCAN's and HSE06's highest frequency was typically 2 or 3% off, more if soft. Our DFT code gives the force constants, or VASP the forces on displaced atoms, from which our own scripts take them. The scripts impose the crystal's symmetry and the acoustic sum rule, and find the modes."}, "notes": ["Our DFT code calculated the vibrations at Γ by perturbation theory in BLYP, for the relaxed crystal."], "caution": "Some of these results are doubtful; see the notes after them.", "values": {"lowest_optical_vibration_at_Γ_in_cm⁻¹": 16, "highest_vibration_at_Γ_without_the_longitudinal_shift_in_cm⁻¹": 870}, "structure": {"cell": {"a": 34.127, "b": 7.929, "c": 6.631}, "sites": [["K", "4c", 0.0178, 0.25, 0.2312], ["K", "4c", 0.0813, 0.25, 0.6685], ["K", "4c", 0.2183, 0.25, 0.315], ["K", "4c", 0.2813, 0.25, 0.8201], ["Nb", "4c", 0.4059, 0.25, 0.3462], ["Nb", "4c", 0.4505, 0.25, 0.8046], ["Nb", "8d", 0.1256, 0.0071, 0.2215], ["Nb", "8d", 0.1734, 0.0025, 0.7749], ["O", "4c", 0.0018, 0.25, 0.6381], ["O", "4c", 0.1198, 0.25, 0.1996], ["O", "4c", 0.1679, 0.25, 0.7567], ["O", "4c", 0.3437, 0.25, 0.2671], ["O", "4c", 0.3804, 0.25, 0.6834], ["O", "4c", 0.4301, 0.25, 0.0973], ["O", "4c", 0.454, 0.25, 0.5029], ["O", "8d", 0.0688, 0.5124, 0.2955], ["O", "8d", 0.108, 0.5138, 0.8965], ["O", "8d", 0.1489, 0.0025, 0.476], ["O", "8d", 0.1777, 0.0001, 0.071], ["O", "8d", 0.2235, 0.5232, 0.6976]], "relaxed_in": "BLYP", "starting_structure": "a measured one from the Crystallography Open Database"}, "notes_on_the_results": {"notes": ["Optical vibrations at Γ in cm⁻¹, each with the element that has the largest share of its kinetic energy: 16 (59% Nb), 19 (59% Nb), 20 (60% Nb), 21 (59% Nb), 26 (63% Nb), 31 (65% Nb), 36 (56% Nb), 40 (60% Nb), 52 (44% Nb), 53 (99% K), 53 (98% K), 54 (81% K), 54 (80% K), 57 (86% K), 60 (60% K), 61 (63% K), 63 (60% K), 67 (89% Nb), 67 (87% Nb), 67 (68% K), 68 (68% Nb), 68 (72% K), 69 (76% Nb), 70 (77% Nb), 71 (72% Nb), 74 (58% Nb), 75 (51% Nb), 75 (84% K), 76 (70% K), 77 (79% K), 81 (47% K), 82 (82% K), 83 (48% Nb), 84 (44% K), 84 (60% K), 84 (47% Nb), 85 (76% K), 85 (69% K), 86 (89% K), 88 (73% K), 88 (49% K), 88 (44% Nb), 89 (87% K), 90 (92% K), 90 (60% Nb), 90 (57% Nb), 91 (78% K), 94 (93% K), 94 (92% K), 97 (73% K), 98 (78% K), 98 (74% K), 99 (63% K), 100 (60% K), 100 (77% K), 101 (84% K), 102 (78% K), 102 (83% K), 102 (79% K), 106 (79% K), 107 (81% K), 110 (53% K), 114 (79% K), 114 (79% K), 114 (63% K), 114 (62% K), 116 (74% O), 118 (55% O), 121 (62% O), 122 (60% Nb), 122 (58% Nb), 122 (66% O), 123 (53% Nb), 124 (51% Nb), 127 (44% K), 130 (44% O), 131 (51% K), 133 (54% K), 134 (61% K), 136 (72% K), 137 (46% K), 138 (69% O), 141 (46% O), 142 (53% O), 142 (47% K), 142 (51% O), 143 (48% O), 144 (44% K), 144 (46% O), 149 (56% O), 153 (52% O), 153 (48% O), 155 (46% O), 155 (53% O), 156 (52% O), 156 (63% O), 162 (46% O), 170 (88% O), 171 (91% O), 171 (88% O), 171 (92% O), 172 (79% O), 172 (60% O), 172 (58% O), 173 (78% O), 173 (79% O), 176 (71% O), 178 (56% O), 180 (76% O), 180 (55% O), 181 (73% O), 182 (78% O), 184 (73% O), 186 (75% O), 188 (66% O), 191 (84% O), 192 (56% O), 192 (81% O), 193 (60% O), 193 (59% O), 193 (61% O), 198 (56% O), 198 (62% Nb), 199 (60% O), 199 (63% Nb), 199 (65% Nb), 199 (53% O), 199 (64% Nb), 200 (61% O), 201 (52% O), 201 (58% O), 202 (63% O), 203 (56% O), 213 (68% O), 215 (74% O), 216 (67% O), 217 (75% O), 220 (82% O), 222 (82% O), 224 (86% O), 224 (88% O), 227 (80% O), 228 (76% O), 232 (62% O), 232 (56% O), 233 (71% O), 235 (68% O), 235 (66% O), 236 (60% O), 236 (64% O), 237 (56% O), 239 (72% O), 239 (67% O), 250 (74% O), 250 (76% O), 252 (81% O), 252 (80% O), 253 (71% O), 253 (72% O), 253 (68% O), 253 (69% O), 259 (58% O), 259 (59% O), 259 (57% O), 259 (57% O), 268 (90% O), 268 (91% O), 269 (91% O), 269 (92% O), 275 (87% O), 275 (87% O), 275 (87% O), 275 (87% O), 278 (90% O), 279 (90% O), 279 (90% O), 280 (89% O), 286 (80% O), 286 (81% O), 286 (80% O), 286 (80% O), 286 (91% O), 286 (90% O), 286 (91% O), 287 (90% O), 294 (93% O), 294 (93% O), 297 (92% O), 297 (92% O), 300 (77% O), 300 (76% O), 301 (74% O), 301 (75% O), 317 (71% O), 318 (68% O), 318 (71% O), 318 (69% O), 331 (90% O), 332 (90% O), 332 (88% O), 332 (88% O), 351 (51% O), 351 (51% O), 356 (96% O), 356 (51% O), 356 (53% Nb), 357 (96% O), 357 (96% O), 358 (97% O), 365 (51% O), 367 (58% O), 367 (55% O), 367 (65% O), 371 (88% O), 373 (90% O), 373 (90% O), 373 (89% O), 373 (90% O), 373 (80% O), 374 (78% O), 374 (79% O), 403 (84% O), 403 (84% O), 403 (83% O), 404 (84% O), 412 (98% O), 413 (98% O), 414 (98% O), 414 (98% O), 422 (81% O), 423 (82% O), 424 (82% O), 425 (80% O), 437 (81% O), 443 (88% O), 443 (88% O), 443 (88% O), 457 (88% O), 457 (86% O), 457 (91% O), 458 (91% O), 460 (86% O), 461 (88% O), 463 (83% O), 463 (83% O), 484 (95% O), 484 (96% O), 484 (95% O), 484 (96% O), 491 (91% O), 491 (90% O), 492 (91% O), 500 (93% O), 503 (90% O), 503 (91% O), 505 (89% O), 505 (93% O), 514 (92% O), 515 (92% O), 516 (91% O), 517 (92% O), 520 (87% O), 520 (87% O), 521 (87% O), 521 (87% O), 531 (89% O), 539 (86% O), 539 (87% O), 540 (86% O), 540 (87% O), 543 (86% O), 543 (86% O), 544 (86% O), 552 (90% O), 552 (89% O), 557 (89% O), 557 (89% O), 567 (91% O), 567 (91% O), 568 (91% O), 568 (91% O), 599 (87% O), 600 (87% O), 600 (87% O), 600 (87% O), 607 (86% O), 608 (86% O), 608 (86% O), 608 (86% O), 662 (92% O), 687 (93% O), 687 (93% O), 690 (94% O), 728 (88% O), 728 (88% O), 749 (88% O), 749 (88% O), 769 (93% O), 784 (94% O), 784 (94% O), 785 (94% O), 811 (91% O), 826 (85% O), 826 (85% O), 832 (93% O), 832 (93% O), 833 (93% O), 833 (93% O), 839 (99% O), 839 (99% O), 839 (98% O), 839 (98% O), 841 (85% O), 841 (85% O), 848 (94% O), 852 (92% O), 853 (95% O), 853 (95% O), 860 (85% O), 866 (86% O), 870 (85% O). In a polar crystal these are the transverse frequencies.", "The lowest frequency is too near zero to tell whether the crystal would distort, since for such a vibration a real one under 20 cm⁻¹ can't be told from an imaginary one.", "Each element's frequency in cm⁻¹, if one of its atoms moved in every primitive cell, all in step, with the other atoms held, as a root mean square over sites and directions: K 107, Nb 290 and O 450. The root mean square of all the frequencies at Γ, with the three acoustic ones as zero, is 384 cm⁻¹."], "on_the_method": {"caveats": ["The lowest frequency is too near zero to tell whether the crystal would distort, since for such a vibration a real one under 20 cm⁻¹ can't be told from an imaginary one."]}}, "run_times": {"this_calculation": ["Our DFT code, BLYP DFPT Γ-point phonons with their ground state (108 atoms, 12 k-points): 59 min on 16 vCPUs (AMD EPYC)."]}}